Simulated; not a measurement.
{"formula": "Ag5CrCl8", "space_group": "Cmmm", "property": "magnetic ground state among collinear orders", "method": {"name": "r²SCAN+U (U = 1 eV on Cr)", "program": "dft", "known_error": "On oxides and halides with a U in our tests, it told rightly whether a magnet has a net moment or is an antiferromagnet in 158 of 184, missed measured ordered moments by 0.3 μB on average, and gave an order to 10 of 11 that really have none. Its competing phases and elements may have used any of our builds. Put on one zero, their energies agreed within 0.13 meV per atom in nine of ten, but about one magnetic run in fifty ended in another state."}, "notes": ["The moments are spins alone, and a site's is that within a sphere whose radius is about 0.4 of its atom's shortest bond.", "In our tests on five chlorides and bromides, the gap in r²SCAN with a U was up to 1.5 eV too narrow."], "caution": "Some of these results are doubtful; see the notes after them.", "structure": {"cell": {"a": 7.765, "b": 10.767, "c": 7.906}, "sites": [["Ag", "2a", 0, 0, 0], ["Ag", "8m", 0.25, 0.25, 0.2392], ["Cr", "2d", 0, 0, 0.5], ["Cl", "4i", 0, 0.2501, 0], ["Cl", "4j", 0, 0.2212, 0.5], ["Cl", "8o", 0.2177, 0, 0.2892]], "relaxed_in": "r²SCAN+U (U = 1 eV on Cr)", "starting_structure": "a calculated one, made by putting other elements into a structure from the Materials Project or the Crystallography Open Database and relaxing it with the learned potential PET-OMat"}, "values": {"magnetic_order": "antiferromagnetic", "kind_of_order_is_decided_in_this_method": false, "net_moment_μB_per_formula_unit": 0.0, "site_moments_μB": {"Cr": [2.77, -2.77]}, "list_of_orders": [{"order": "the ground state's order (spins opposed in all of the Cr–Cr pairs at 6.64 Å and all at 7.91 Å)", "energy_meV_per_magnetic_atom": -0.4}, {"order": "spins opposed in half of the Cr–Cr pairs at 6.64 Å and all at 7.91 Å", "energy_meV_per_magnetic_atom": -0.2}, {"order": "spins opposed in all of the Cr–Cr pairs at 6.64 Å and none at 7.91 Å", "energy_meV_per_magnetic_atom": -0.2}, {"order": "spins opposed in half of the Cr–Cr pairs at 6.64 Å and none at 7.91 Å", "energy_meV_per_magnetic_atom": -0.2}, {"order": "parallel spins", "energy_meV_per_magnetic_atom": 0}]}, "ground_state": {"method": "r²SCAN+U", "program": "dft", "energy_above_hull_meV_per_atom": 14}, "notes_on_the_results": {"notes": ["By their coarse meshes of k-points, the list's energies can be several meV off.", "The lowest orders that were compared lie within 1 meV per magnetic atom of each other, so in this method the crystal would order only below about 10 K, if at all, unless other pairs of spins couple more strongly.", "The magnetic order is undecided, since the lowest states are too close to rank with confidence. One of them has a net moment of 3.0 μB per formula unit, and the values are for another. Spins are opposed in all of the Cr–Cr pairs at 6.64 Å and in none at 7.76 Å. With its spins parallel, the net moment is 3.00 μB per formula unit, which counts the spin outside the spheres too.", "This is the lowest state found from seven collinear starts. The list's distances and energies, per Cr, are from rougher runs with fewer k-points, on the structure relaxed from parallel spins. With the full k-points, and relaxed only where that promised a gain, this state lies 0.3 meV per Cr below parallel spins. Relaxing this order promised next to no gain, so its structure is the one to which the parallel start relaxed. The gap depends on the order: in r²SCAN+U and on the same k-points, another state, with a net moment of 3.0 μB per formula unit, has a gap that is 0.06 eV narrower. The list leaves out further states, from 0.0 up."]}}